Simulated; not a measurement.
{"formula": "La4Pd12Zn", "space_group": "Im-3m", "property": "optical response and colour of a metal", "method": {"name": "r²SCAN", "program": "dft", "known_error": "In our tests on 21 metals, its reflectance near 633 nm missed the measured one by 4 percentage points in the median, but by 19 to 28 in copper, TiN and AuAl₂, and in an earlier test by 38 in VN."}, "notes": ["The spectrum is that of independent particles, without local fields or spin–orbit coupling. The free electrons' damping isn't calculated, but taken as 0.1 eV. The transitions between bands are smeared by 0.1 eV, and their lifetimes, which would smooth peaks and dips, are left out.", "A reflectance is a flat surface's at normal incidence, and the colour is that of its mirror reflection in daylight. They and ε are means over polarisations. The film is free-standing and has that mean ε, and the sunlight is AM1.5G. The sphere is far smaller than the wavelength, and a value for a range is a mean over photon energy. The dip is the lowest clear local minimum from 390 to 750 nm, and its place is only rough.", "r²SCAN misplaces the f levels of La, so the transitions from or to them are unreliable.", "The lowest plasmon is taken as the first energy at which ε₁ rises through zero with an ε₂ under 2, or under 5 if that zero is sharp. The strongest peak of energy loss can lie far higher. Over 8 eV ε₁ often grazes zero, so the plasmon can be many eV wide, and another zero could have counted. Its energy hasn't been tested against measurement."], "values": {"unscreened_plasma_energy_of_free_electrons_eV": 3.14, "lowest_plasmon_eV": 9.91, "interband_onset_eV": null, "reflectance_percent": {"450 nm": 47, "550 nm": 48, "633 nm": 46, "650 nm": 45}, "permittivity_at_633_nm": {"ε1": 11, "ε2": 18}, "dip_in_reflectance": {"wavelength_nm": 700, "reflectance_percent": 44}, "interband_ε2": {"0.5 eV": 20, "0.75 eV": 11, "1 eV": 14, "1.25 eV": 16, "1.5 eV": 22, "2 eV": 18, "3 eV": 17, "5 eV": 9.8}, "colour_CIELAB": {"L*": 75, "a*": -2, "b*": 0, "C*": 2}, "sunlight_absorbed_by_an_opaque_piece_percent": 51, "daylight_through_a_10_nm_film_percent": 23, "absorption_of_a_small_sphere_in_water_um2_per_um3": {"400 to 700 nm": 11, "700 to 1350 nm": 5.2}, "mean_interband_ε2_from_800_to_2500_nm": 15}, "structure": {"cell": {"a": 8.586}, "sites": [["La", "8c", 0.25, 0.25, 0.25], ["Pd", "12d", 0.25, 0, 0.5], ["Pd", "12e", 0.289, 0, 0], ["Zn", "2a", 0, 0, 0]], "relaxed_in": "r²SCAN", "starting_structure": "a guess, made by putting other elements into another crystal's structure, and relaxing or resizing it with learned potentials"}, "ground_state": {"method": "r²SCAN", "program": "dft", "energy_above_hull_meV_per_atom": 0, "magnetic_order": "none"}, "notes_on_the_results": {"notes": ["The mean ε₁ first rises through zero at 0.79 eV, but with an ε₂ of 14 that is too damped to count as a plasmon. The lowest zero that is sharp, or has little loss, is the plasmon at 9.91 eV.", "Up to 8 eV, the mean ε₂ of the transitions between bands has local peaks of 22 at 1.5 eV and 20 at 2.4 eV. It is already over 1 at 0.3 eV, the lowest energy that is looked at, so no onset is given. A clear window, in which it stays under 1 just above the plasmon, is looked for only where the plasmon lies under 5 eV.", "Between 0.5 and 5 eV, a small sphere of it in water absorbs with its most prominent peak at 0.76 eV, where its cross-section for each volume is 6.1 μm² per μm³ and ε is −2.5 + 13i. By 5 eV that cross-section has risen further, to 54. The sphere's plasmon needs ε₁ near −3.5 and a small ε₂."]}, "run_times": {"this_property": ["r²SCAN single point with independent-particle optics (17 atoms, 6×6×6 k-mesh, 336 bands, k·p interpolation between the k-points): 3.1 min on 4 vCPUs (Intel Xeon)."]}}